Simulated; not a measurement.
{"formula": "CsSbPoO6", "space_group": "Imma", "property": "electric field gradients and quadrupole couplings", "method": {"name": "r²SCAN", "program": "dft", "known_error": "In our tests on 74 crystals, 83 quadrupole couplings of various elements lay typically 10% from the measured ones, and within 25% four times in five, though small ones can be far off."}, "notes": ["The gradients are for atoms at rest. Vzz is the tensor's principal value of largest size. A coupling is the size of eQVzz/h, for the isotope's tabulated quadrupole moment Q (Stone, IAEA, INDC(NDS)-0833, 2021). A site's number counts its element's sites in the structure's order.", "Spin–orbit coupling is left out, which can move the gradients at and beside Sb and Po. In our tests it moved some heavy elements' by next to nothing, and Bi's in Bi₂Se₃ by over half.", "We haven't compared a gradient at Po with measurement, so the known error doesn't cover it.", "The remaining notes are on the crystal's structure and ground state.", "Rough estimates, from structures that learned potentials relaxed, put some other structures of this formula higher, and DFT didn't calculate them.", "Nearly all the compounds of Po from which the hull is built are copies of like elements' compounds, so a missing competing phase is likelier than usual.", "Without spin–orbit coupling, the gap in r²SCAN of a compound of Pb, Bi or Po can be far wider than the real one, as it is in PbTe and Bi₂Te₃."], "caution": "Some of these results are doubtful; see the notes after them.", "structure": {"cell": {"a": 7.326, "b": 7.551, "c": 10.5}, "sites": [["Cs", "4e", 0, 0.25, 0.6143], ["Sb", "4c", 0.25, 0.25, 0.25], ["Po", "4a", 0, 0, 0], ["O", "4e", 0, 0.25, 0.3131], ["O", "4e", 0, 0.25, 0.9194], ["O", "16j", 0.2051, 0.0583, 0.1235]], "relaxed_in": "r²SCAN", "starting_structure": "a guess, made by putting other elements into another crystal's structure, with its cell estimated from like compounds, by learned potentials and a fit to DFT's volumes"}, "values": {"sites": {"Cs": {"Vzz_1e21_V_per_m2": 0.5, "asymmetry": 0.6, "isotope": "133Cs", "quadrupole_coupling_size_MHz": 0.042, "highest_NQR_line_MHz": 0.009}, "Sb": {"Vzz_1e21_V_per_m2": -6.35, "asymmetry": 0.17, "Vzz_axis": "at 13° to its shortest bond (to O)", "isotope": "121Sb", "quadrupole_coupling_size_MHz": 83.4, "highest_NQR_line_MHz": 24.9}, "Po": {"Vzz_1e21_V_per_m2": -13.6, "asymmetry": 0.93}, "O1": {"Vzz_1e21_V_per_m2": 13.4, "asymmetry": 0.34, "isotope": "17O", "quadrupole_coupling_size_MHz": 8.29, "highest_NQR_line_MHz": 2.44}, "O2": {"Vzz_1e21_V_per_m2": 14.1, "asymmetry": 0.74, "isotope": "17O", "quadrupole_coupling_size_MHz": 8.7, "highest_NQR_line_MHz": 2.4}, "O3": {"Vzz_1e21_V_per_m2": 14.5, "asymmetry": 0.53, "isotope": "17O", "quadrupole_coupling_size_MHz": 9.0, "highest_NQR_line_MHz": 2.57}}}, "ground_state": {"method": "r²SCAN", "program": "dft", "energy_above_hull_meV_per_atom": 26, "magnetic_order": "none"}, "notes_on_the_results": {"notes": ["By Löwdin's projections, Sb's p orbital along the axis of Vzz holds 0.59 electrons, and the two across it 0.58 each on average. These counts move charge from anions to cations, so they compare only between sites with like neighbours, and to about 0.03 electron. In our tests an imbalance of under 0.2 electron followed the gradient poorly.", "Where the asymmetry is near 1, Vzz's sign and axis say little."]}, "run_times": {"this_property": ["r²SCAN single point with electric field gradients (18 atoms, 5×5×5 k-mesh): 25 s on 4 vCPUs (Intel Xeon).", "r²SCAN single point (18 atoms, 5×5×5 k-mesh): 41 s on 4 vCPUs (Intel Xeon).", "Together these used 4.4 vCPU-minutes."]}}